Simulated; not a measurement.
{"film": "amorphous Ga–Zn oxide (Ga:Zn = 2:1)", "defect": "a doubly ionised oxygen vacancy", "series": "Oxygen vacancies in whole cells of amorphous In–Ga–Zn oxides, from film to film", "method": "Plane-wave PAW DFT in our DFT code, at the one k-point (¼, ¼, ¼) and at the film's own fixed lattice. r²SCAN found the structures, with the middle of a smooth cutoff at 330 eV in the searches and then at 540 eV. HSE06, DD-PBE0 and HISS are single points at those structures, at 510 eV. DD-PBE0 has 1/ε∞ = 0.313 of exact exchange, by the film's calculated ε∞, and HISS is a double range-separated hybrid. An even number of electrons was relaxed without spin, and then tested for a lower magnetic state in r²SCAN, but not in the hybrids. \"HSE06, relaxed\" has each structure converged again in HSE06. The search alone was at the k-point (½, ½, ½). A site is named by the metals about its O in the perfect film. A vacancy's site is the O's place that is left over when all O are matched to those by the least movement. The vacancy was relaxed at every O, and again with each near O halfway into it. Further starts came from a learned potential, which relaxed nine hard shakes at every O, and annealed the 16 lowest sites for 16 ps at up to 900 K. The neutral vacancy was relaxed at every O and about the lowest ionised forms, with metals drawn together, but had no anneal of its own, which may raise the level. A neutral form counts only if it keeps its electrons, though one that gives them to the conduction band may lie lower. A minimum or a hop wasn't kept if its atoms that move over 0.5 Å (16 or more, for a neutral form) form a chain across the cell, and so join their own images. A glass can relax for good when it's disturbed. So at low or limiting minima the defect was undone and the film relaxed, and any gain of over 0.05 eV was added back there, and at each minimum that is nearer to that film than to the first. That test can miss a gain, so a low site may still owe some of its depth to one. It can also find a gain that a form hadn't taken, which puts that form too high. A vacancy's O was put back in its own place and in other holes, 24 of them for the lowest sites. A minimum's chain across the cell was counted from the first film. But once the search had ended, up to two refused minima of charge +2 were tested further, if they lay over 0.05 eV under the lowest and had no chain as counted from a film that had relaxed for good. Each was kept if it stayed that low after more tests for a gain, and also after allowing for its change against plain vacancies in a cell four times as large. A gain that those tests found was also added back at any kept minimum that is nearer to its film than to every earlier one. The table's energies are r²SCAN single points at 540 eV on the search's structures. An O's lowest minimum may also be one that the search for hops came upon, and the low sites were searched hardest. The cell's lowest were relaxed again at 540 eV. A linear fit of ours, of the hybrids' energies to interatomic distances, then picked any further minima of charge +2 that a hybrid might put under the lowest, and up to three of those were converged too. One was passed over if it lay in another relaxed film, or if its own or a neighbour's undoing showed a gain in r²SCAN, or by that fit one of over half its depth in a hybrid. No value is the fit's. A formation energy has the Fermi level at the same method's conduction edge, with the atoms at rest, counts O from ½O₂ and H from ½H₂, and has Kumagai and Oba's correction for a charge's images, as the mean over the cell's converged structures at that charge. The level is the Fermi level at which the lowest forms that were found at the two charges tie, wherever they lie in the cell. It's counted from that edge, so one in the gap is negative. Lengths, charges and harmonic wavenumbers are r²SCAN's. In, Ga and Zn count as bonded to O within 2.65, 2.35 and 2.5 Å, and to H within 2.45, 2.2 and 2.25. A bond to O is broken or made if it passes that by 0.15 Å on both sides.", "film's_making": "The film is modelled by 8 cubic, periodic and stoichiometric cells of 168 atoms, with no surface and no hydrogen of their own. A learned potential cooled each from a melt, at 10 K/ps from 1,900 to 700 K, at no pressure. r²SCAN relaxed the cells to zero pressure, though a cube keeps a shear stress of about 1 GPa, and aged them: it put a vacancy (neutral, and +2) or a proton at each O, or a hydride beside each metal atom, relaxed, undid that and relaxed again, and kept any form that was over 0.04 eV lower with no O–O or metal–metal bond. A wider search can still find lower ones. A sputtered or ALD film isn't made so, and its structure may differ.", "known_errors": "In six cells of different compositions, r²SCAN's search for the ionised vacancy went on with more starts at every O, about 65% more hops and a longer anneal at 1,000 K, which lowered the lowest site in two, by 0.05 and 0.15 eV (2 and 10% of the long-range barrier). None of those cells was of lowered density. A minimum that is nearer to several relaxed films than to the first takes the greatest of their gains, which may be too much. At the search's own sites every method takes r²SCAN's gain, which the lowest has in about a third of the cells. Some of a site's depth in a hybrid may be a gain of the film's that r²SCAN lacks. The remaining tests were of defects at single sites in such films. Forms in five compositions were relaxed again in cells eight times as large, in r²SCAN at the lower cutoff and with no new search. Some bare vacancies then gave their electrons to the band, and fell by 0.4 to 1.5 eV (30% of r²SCAN's gap or more), so the small cell can hold forms that a film wouldn't. They were all three neutral ones whose filled level lay within 0.3 eV of the conduction edge, three of 13 from there to 0.7, and seven of nine at +1 within 0.6, but none of 13 deeper forms. With electrons kept at the defect, 39 levels moved by 0.05 eV (root mean square; 4% of that gap), and 81 formation energies by 0.06, but 20 others, in which more than five atoms move over 0.5 Å, by 0.18 (15%). At the same structures, 16 r²SCAN levels differed in VASP by 0.04 eV, and 40 formation energies by 0.07 (root mean squares; 3 and 5% of the gap). From each method's conduction edge, 29 levels lay on average 0.57 eV higher in r²SCAN than in the RPA with G₀W₀'s edge, and 0.40 higher in HSE06 (19 and 14% of G₀W₀'s gap). DD-PBE0's and HISS's differed from the RPA's by 2 and 5% of it (root mean squares), though their gaps are 17% wider.", "lab_check": "We found no measured thermodynamic level or formation energy of this defect in an amorphous film, so those and their trends with composition are unchecked. In crystalline ZnO, each method makes the vacancy deep, with no stable +1 charge, as is observed. Its filled level's depth there was 32% (1.0 eV) less than its absorption peak's energy in HSE06, which misses our bar of 0.8 eV, and 9 to 11% less in DD-PBE0 and HISS. With no bar set, 53 neutral vacancies' filled levels in amorphous InGaZnO₄ were compared with the mean optical depths of states in two sorts of transistor, which were put down to vacancies only by comparison with DFT. On average HSE06's were 17 and 31% too shallow, DD-PBE0's 36 and 13% too deep, and HISS's within 15%. HSE06's gap of amorphous InGaZnO₄ is 21% under measured ones, and DD-PBE0's and HISS's are 8 to 9% over.", "cell": {"name": "cell 2", "atoms": "Ga48 Zn24 O96", "side_Å": 12.77, "film's_density_g/cm³": 5.08, "defects_per_cm³": "5e+20"}, "table_in_r²SCAN": {"columns": "the O that was taken out and its metals; after a plain relaxation, the O whose place is vacant, the furthest move of an atom in Å and the energy; and the energy of the lowest minimum that was found with the first O's place vacant. Energies are in eV, over the table's lowest.", "rows": ["72 Ga2Zn 93 2.7 0.08 none", "73 Ga2Zn 73 0.9 3.14 2.84", "74 Ga3 74 1.2 0.65 0.16", "75 Ga3 143 1.9 1.88 none", "76 Ga2Zn 76 1.1 2.10 2.10", "77 GaZn3 77 1.1 1.98 1.98", "78 GaZn2 78 1.2 1.33 1.13", "79 Ga2Zn 79 1.4 2.64 1.75", "80 Ga3 80 0.9 1.35 0.88", "81 Ga3 81 0.8 2.38 1.87", "82 GaZn3 82 1.3 0.78 0.78", "83 Ga2Zn 83 0.5 1.85 1.83", "84 GaZn2 84 0.4 2.24 2.13", "85 Ga2Zn 85 1.2 0.62 0.37", "86 Ga3 86 0.8 1.26 1.04", "87 GaZn2 87 1.1 1.14 0.83", "88 GaZn3 88 0.5 0.63 0.58", "89 Ga3 81 2.6 1.87 5.34", "90 Ga2Zn 149 2.1 1.55 3.72", "91 GaZn2 91 0.8 2.56 1.90", "92 Ga2Zn 92 1.0 1.55 1.55", "93 Ga3Zn 93 1.1 0.08 0.00", "94 GaZn2 94 0.9 3.65 2.35", "95 Ga2Zn 95 0.9 2.17 1.55", "96 Ga3 96 1.1 1.70 1.60", "97 Ga3 136 2.5 2.27 none", "98 GaZn2 98 1.0 2.05 1.99", "99 Ga2Zn2 99 0.8 0.80 0.80", "100 Ga4 100 1.0 2.13 2.03", "101 Zn3 101 0.5 1.58 1.32", "102 Ga2Zn2 102 0.9 0.96 0.88", "103 Ga2Zn2 103 1.1 3.60 3.00", "104 Ga2Zn 104 1.1 1.81 1.71", "105 Ga3 105 1.3 2.02 2.02", "106 Ga2Zn2 128 2.6 0.58 0.86", "107 Ga2Zn 107 1.0 2.83 2.57", "108 Ga2Zn 108 0.7 0.70 0.28", "109 Ga3 109 0.6 3.53 3.12", "110 Ga3 166 1.5 2.11 1.78", "111 Ga3 111 1.1 1.98 1.30", "112 Ga2Zn 112 0.8 2.30 2.03", "113 Ga2Zn2 113 0.7 2.01 1.81", "114 GaZn2 114 1.3 1.65 1.65", "115 Ga2Zn 115 1.3 2.79 1.93", "116 Ga2Zn 116 0.8 2.83 2.11", "117 Ga2Zn 117 1.1 1.93 0.52", "118 GaZn2 118 1.1 1.72 1.47", "119 Ga3Zn 119 0.6 3.00 2.03", "120 Ga3 120 1.2 2.31 2.31", "121 Ga2Zn 121 1.4 2.00 2.00", "122 Ga3 122 1.1 3.19 3.19", "123 Ga3 123 1.2 3.15 3.11", "124 GaZn2 124 1.2 1.66 1.66", "125 Ga3 125 1.3 0.87 0.33", "126 Ga2Zn2 126 0.7 2.51 1.30", "127 Ga3 127 0.7 2.93 2.93", "128 GaZn3 128 0.6 0.54 0.37", "129 GaZn2 129 1.0 1.57 1.57", "130 GaZn2 130 0.8 1.67 1.52", "131 Ga2Zn 131 1.4 2.74 2.74", "132 Ga2Zn 132 1.0 3.09 2.83", "133 Ga3 133 1.1 2.65 2.65", "134 Ga2 134 0.9 2.65 2.20", "135 Ga2Zn 135 0.9 3.76 3.76", "136 GaZn2 136 0.7 2.27 2.24", "137 Ga2Zn 137 1.0 3.09 2.26", "138 GaZn2 138 0.8 2.15 2.15", "139 Ga2Zn 139 1.3 1.97 1.57", "140 Ga2Zn 140 1.0 1.71 1.68", "141 Ga2Zn 141 0.5 2.33 2.04", "142 Ga2 117 1.9 1.91 2.09", "143 Ga3 143 1.1 1.52 1.52", "144 Ga2Zn 144 1.4 2.28 1.14", "145 Ga3 126 2.6 1.39 2.24", "146 Ga2Zn 146 1.1 2.19 1.93", "147 Ga2Zn 147 1.3 2.18 2.18", "148 Ga3 148 1.2 1.02 0.90", "149 Ga3 149 0.9 0.82 0.64", "150 Ga2Zn 150 1.1 1.76 0.90", "151 Ga2Zn 151 1.2 2.41 2.41", "152 Ga3 152 0.7 1.61 1.61", "153 Ga2Zn 153 1.0 2.31 2.19", "154 Ga2Zn 154 1.1 1.95 1.80", "155 Ga3 155 0.7 3.15 2.99", "156 Ga3 156 1.1 1.10 1.10", "157 GaZn3 88 2.6 0.66 2.03", "158 Ga2Zn2 158 0.6 3.54 3.24", "159 Ga2Zn 159 0.6 3.26 3.21", "160 Ga3 160 1.1 2.65 2.60", "161 Ga2Zn2 161 0.7 2.78 2.39", "162 Ga2Zn2 128 2.7 0.54 none", "163 Ga2Zn 163 1.3 2.29 1.91", "164 Ga3 164 1.2 2.02 1.97", "165 Ga2Zn 74 2.5 0.65 none", "166 Ga3 166 0.6 2.63 2.11", "167 Ga2Zn2 167 1.1 2.72 2.72"], "after_a_plain_relaxation": {"mean_eV": 1.98, "standard_deviation_eV": 0.85, "mean_by_metals_eV": {"GaZn3": "0.92 at 5 sites", "GaZn2": "1.97 at 13 sites", "Ga3": "2.00 at 28 sites", "Ga2Zn2": "2.00 at 10 sites", "Ga2Zn": "2.14 at 34 sites"}}}, "cell's_gap_eV": {"r²SCAN": 1.55, "HSE06": 2.74, "DD-PBE0": 4.08, "HISS": 3.7, "HSE06, relaxed": 2.79}, "lowest_at_charge_+2": [{"site": "O 93 (Ga3Zn)", "its_metals_in_the_perfect_film_(and_how_many_O_each_has)": "Ga at 1.90 Å (5 O), Ga at 1.94 Å (5 O), Ga at 1.97 Å (6 O), Zn at 2.16 Å (4 O)", "film's_change": {"furthest_move": "Zn by 1.97 Å", "move_over_0.5_Å": "2 Zn, 2 Ga and 4 O", "bonds_broken": "2 Ga–O and 4 Zn–O", "bonds_made": "4 Ga–O and 4 Zn–O"}, "atoms_within_3.5_Å_xyz": "O -1.47 -0.40 0.21; O 1.28 1.08 0.68; Zn -0.47 -1.95 0.49; Ga 1.60 0.85 -1.08; Ga -1.46 0.07 -1.57; O 0.05 0.94 -2.12; Ga -1.46 0.31 1.92; Zn 1.58 -0.27 2.01; O -0.16 -1.15 2.37; O 2.64 -0.61 -1.54; O -1.50 -1.59 -2.31; O -0.33 1.49 2.82; Zn 0.74 2.65 1.72; O 0.79 -3.19 0.17; O -2.37 1.92 1.29", "formation_energy_eV": {"r²SCAN": 2.96, "HSE06": 3.38, "DD-PBE0": 4.6, "HISS": 4.45, "HSE06, relaxed": 3.42}}, {"site": "O 93 (Ga3Zn)", "its_metals_in_the_perfect_film_(and_how_many_O_each_has)": "Ga at 1.90 Å (5 O), Ga at 1.94 Å (5 O), Ga at 1.97 Å (6 O), Zn at 2.16 Å (4 O)", "film's_change": {"furthest_move": "O by 1.13 Å", "move_over_0.5_Å": "1 O and 1 Zn", "bonds_broken": "1 Zn–O"}, "atoms_within_3.5_Å_xyz": "O 1.07 0.93 0.68; Ga 1.41 0.90 -1.11; O -2.04 -0.49 0.27; Ga -1.55 -0.06 -1.51; Ga -1.19 0.25 1.83; O -0.18 1.04 -2.07; O 0.05 -1.06 2.38; Zn 1.64 -1.96 -0.73; Zn 1.86 -0.37 2.01; O 2.13 -0.63 -1.87; O -1.35 -1.67 -2.28; O -2.26 1.98 1.16; Zn 0.79 2.60 1.74; O -0.44 1.64 2.84; O 0.89 -3.22 0.28; O 2.94 -1.59 0.84", "formation_energy_eV": {"r²SCAN": 3.05, "HSE06": 3.38, "DD-PBE0": 4.55, "HISS": 4.33, "HSE06, relaxed": 3.42}}], "lowest_at_charge_0,_from_216_starts": [{"site": "O 101 (Zn3)", "trapped_electrons": {"of_the_highest_filled_level": "Zn with 3 O has 23% (and gains 0.58 e), Zn with 3 O has 22% (and gains 0.50 e), Zn with 4 O has 6% (and gains 0.14 e)", "closest_of_those_metals": "Zn–Zn at 2.39 Å, against 3.30 in the perfect film"}, "film's_change": {"furthest_move": "Zn by 1.15 Å", "move_over_0.5_Å": "1 Zn", "bonds_broken": "1 Zn–O", "bonds_made": "1 Ga–O and 1 Zn–O"}, "atoms_within_3.5_Å_xyz": "Zn -0.21 1.27 0.14; Zn -1.12 -0.91 -0.27; Zn 1.48 -0.25 1.25; O 1.84 1.62 0.76; O -0.20 -2.35 -1.29; O 2.27 -1.69 0.12; O -0.16 -0.56 2.95; O -0.77 2.07 2.05; O -3.11 -0.50 -0.56; O -1.67 -2.62 0.91; O -0.83 3.12 -0.28; Ga 1.64 -2.39 -1.45; Ga -0.87 -2.20 2.49", "formation_energy_eV": {"r²SCAN": 2.88, "HSE06": 2.79, "DD-PBE0": 2.95, "HISS": 3.34, "HSE06, relaxed": 2.78}}, {"site": "O 112 (Ga2Zn)", "trapped_electrons": {"in_a_bond_whose_level_is_mixed_with_r²SCAN's_highest_valence_state,_or_lies_under_it": "Ga with 3 O (and gains 0.58 e), Ga with 3 O (and gains 0.66 e)", "closest_of_those_metals": "Ga–Ga at 2.45 Å, against 3.17 in the perfect film"}, "film's_change": {"furthest_move": "Zn by 0.69 Å", "move_over_0.5_Å": "1 Zn", "bonds_made": "1 Zn–O"}, "atoms_within_3.5_Å_xyz": "Ga -1.08 0.93 -0.17; Ga 1.13 0.17 -0.90; O 1.19 -1.59 1.76; O -2.21 0.69 1.39; Zn -0.27 -2.66 0.64; O 2.76 -0.37 -0.10; O -2.02 -1.97 0.00; O -2.39 0.65 -1.45; O -0.64 2.84 -0.20; O 1.06 -0.45 -2.72; O 0.95 -2.63 -0.98; O 1.97 1.89 -1.27; O -0.13 1.34 2.95; Zn 1.35 0.17 2.95; Ga -3.04 -0.95 1.12; Ga 1.13 3.26 -0.39", "formation_energy_eV": {"r²SCAN": 3.23, "HSE06": 3.08, "DD-PBE0": 3.2, "HISS": 3.44, "HSE06, relaxed": 3.08}}], "level_(+2/0)_from_the_conduction_edge_eV": {"r²SCAN": -0.04, "HSE06": -0.3, "DD-PBE0": -0.8, "HISS": -0.5, "HSE06, relaxed": -0.32}, "methods_agree_on_its_sign": true, "notes": ["The defect was undone at 54 minima of charge +2, and the film gained under 0.05 eV at each."], "run_times": ["rough r²SCAN relaxations of a search, in our DFT code, 124 runs (167 to 168 atoms): 57 to 2,051 s each on 4 vCPUs (AMD EPYC, Intel Xeon).", "relaxations with a learned potential, and not DFT, 2 runs (167 atoms): 89 to 106 s each on one shared H100.", "anneals by molecular dynamics, and relaxations with a learned potential, and not DFT, 2 runs (167 atoms): 243 to 293 s each on one shared H100.", "r²SCAN single points at the search's sites, with the search for lower states, in our DFT code, 7 runs (167 atoms): 53 to 101 s each on one H100.", "r²SCAN relaxation and single point, in our DFT code, 8 runs (167 to 168 atoms): 152 to 589 s each on 8 vCPUs (AMD EPYC, Intel Xeon).", "single points in HSE06, DD-PBE0, HISS, with the search for lower states, in our DFT code, 3 runs (167 to 168 atoms): 1,241 to 1,977 s each on 16 vCPUs (AMD EPYC 9755, Intel Xeon).", "HSE06 relaxation and single point, in our DFT code, 7 runs (167 atoms): 20 to 26 s each on one H100.", "HSE06 relaxation and single point, in our DFT code (168 atoms): 327 s on 16 vCPUs (AMD EPYC).", "single points in r²SCAN, HSE06, DD-PBE0, HISS, with the search for lower states, in our DFT code (168 atoms): 2,506 s on 32 vCPUs (AMD EPYC).", "single points in HSE06, with the search for lower states, in our DFT code (168 atoms): 42 s on one H100.", "single points in HSE06, DD-PBE0, HISS, with the search for lower states, in our DFT code, 14 runs (167 atoms): 38 to 62 s each on one H100.", "the whole cell's rough r²SCAN force constants, by finite differences, in our DFT code, 14 runs (167 atoms): 112 to 166 s each on one H100.", "r²SCAN saddle search and single point, in our DFT code, 9 runs (167 atoms): 199 to 876 s each on 8 vCPUs (AMD EPYC, Intel Xeon).", "HSE06 saddle search and single point, in our DFT code, 9 runs (167 atoms): 24 to 46 s each on one H100.", "the molecule O₂ in each method, in our DFT code (2 atoms): 43 s on one H200."]}